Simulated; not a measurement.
{"series": "Knocking SiF off α-cristobalite SiO₂(101) with 4.9 F per nm², from atom 80", "what_changes": "the kick's angle from the normal, at one azimuth", "about": "These values are gathered from the members' own records, and the series may have further members that aren't given here. A pair of members is compared in the methods that have both. The methods disagree on it if two put it in opposite orders, each by more than any stated margin, and it's otherwise too close to tell if one is within that margin. Signs are counted likewise. A percentage is null where the mean size is within the margin. Agreement between methods doesn't show that they're right.", "quantities": [{"quantity": "the least kick that takes it off, in eV", "methods_and_checks": ["Molecular dynamics in r²SCAN in VASP, on few k-points, with each threshold found to within 3%. Where surfaces are compared, each has one site, chosen for its few bonds to the host, and beside a foreign atom if any is. It needn't be the easiest site. A group's atoms all get the same velocity, and the threshold for a recoil of just one of them could be quite different. A sample was searched again in other functionals. Three thresholds in r²SCAN were checked against electron-beam damage. A threshold's largest part is the energy to free an atom, which was checked by 24 elements' cohesive energies, without zero-point or spin–orbit terms. In r²SCAN those are a mean of 0.36 eV (6%) off, and the differences between elements 0.51 eV (25%), of which 94% have the right sign. The three thresholds meet the marks that were set beforehand, and those differences miss theirs, of 20%. Neither check has a surface of this sort, so it's unchecked."], "members": [{"member": "0°", "r²SCAN": 23.6}, {"member": "25°", "r²SCAN": 22.5}, {"member": "50°", "note": "After a weaker kick it comes back while moving fast sideways, and might then bounce off.", "r²SCAN": 29.1}]}, {"quantity": "the frozen removal energy, in eV", "methods_and_checks": ["In VASP, on few k-points. The energy to take the kicked atoms far away with every atom frozen, theirs and the slab's, as single points on the r²SCAN structure. The slab and the free atoms are each neutral, and each the lowest that a few starting spins led to. The other methods start from r²SCAN's electronic states, and only rVV10 has long-range dispersion. Nothing relaxes, so it's more than a desorption energy. It can't be measured."], "members": [{"member": "0°", "r²SCAN": 16.16, "r²SCAN+rVV10": 16.32, "PBEsol": 16.26, "RPBE": 14.74, "HSE06": 16.02}, {"member": "25°", "r²SCAN": 16.16, "r²SCAN+rVV10": 16.32, "PBEsol": 16.26, "RPBE": 14.74, "HSE06": 16.02}, {"member": "50°", "r²SCAN": 16.16, "r²SCAN+rVV10": 16.32, "PBEsol": 16.26, "RPBE": 14.74, "HSE06": 16.02}], "agreement": {"margin": 0.1, "all methods": {"on_each_member's_sign": {"agree": 3, "disagree": 0}, "on_each_pair's_order": {"agree": 0, "disagree": 0, "too_close_to_tell": 3}}, "r²SCAN+rVV10 against r²SCAN": {"on_each_member's_sign": {"agree": 3, "disagree": 0}, "on_each_pair's_order": {"agree": 0, "disagree": 0, "too_close_to_tell": 3}, "mean_difference": 0.16, "mean_absolute_difference_as_percent_of_the_mean_size": 1.0, "mean_absolute_difference_in_changes_between_members_as_percent_of_their_mean_size": null}, "PBEsol against r²SCAN": {"on_each_member's_sign": {"agree": 3, "disagree": 0}, "on_each_pair's_order": {"agree": 0, "disagree": 0, "too_close_to_tell": 3}, "mean_difference": 0.1, "mean_absolute_difference_as_percent_of_the_mean_size": 0.6, "mean_absolute_difference_in_changes_between_members_as_percent_of_their_mean_size": null}, "RPBE against r²SCAN": {"on_each_member's_sign": {"agree": 3, "disagree": 0}, "on_each_pair's_order": {"agree": 0, "disagree": 0, "too_close_to_tell": 3}, "mean_difference": -1.42, "mean_absolute_difference_as_percent_of_the_mean_size": 8.8, "mean_absolute_difference_in_changes_between_members_as_percent_of_their_mean_size": null}, "HSE06 against r²SCAN": {"on_each_member's_sign": {"agree": 3, "disagree": 0}, "on_each_pair's_order": {"agree": 0, "disagree": 0, "too_close_to_tell": 3}, "mean_difference": -0.14, "mean_absolute_difference_as_percent_of_the_mean_size": 0.9, "mean_absolute_difference_in_changes_between_members_as_percent_of_their_mean_size": null}}}]}